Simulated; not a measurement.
{"formula": "Rb2PbCr2O8", "space_group": "R-3m", "property": "electronic permittivity and Born charges", "method": {"name": "HSE06 perturbation theory, with the ions held, on the structure from r²SCAN", "program": "dft", "known_error": "In our tests of HSE06 on 19 crystals without moments, the electronic permittivity was typically 2% from the measured one, and at worst 35% too low."}, "notes": ["The indices and the reflectance, at normal incidence, hold well below the gap and above the vibrations, and the polarisability is by Clausius and Mossotti's relation. A single permittivity is a mean over directions, and the single index and the reflectance follow from the mean electronic permittivity. The principal indices are listed lowest first, and the birefringence is their spread.", "Tensors have x along a and y in the plane of a and b, and a Born tensor is that of the atom at its site's listed position, with a row for each direction of the field. An element's sites are numbered in the structure's order.", "The values leave out spin–orbit coupling.", "The remaining notes are on the crystal's structure and ground state.", "In a chromate or an alkali metal's vanadate, the gap in r²SCAN can be too wide, as four were by 15 to 23% in our tests.", "With spin–orbit coupling a gap in r²SCAN is usually too narrow, so it needn't be nearer the real one than the gap without."], "caution": "Some of these results are doubtful; see the notes after them.", "structure": {"cell": {"a": 5.766, "c": 21.778}, "sites": [["Rb", "6c", 0, 0, 0.1979], ["Pb", "3a", 0, 0, 0], ["Cr", "6c", 0, 0, 0.3969], ["O", "6c", 0, 0, 0.3228], ["O", "18h", 0.1566, 0.8434, 0.5786]], "relaxed_in": "r²SCAN", "starting_structure": "a calculated one from the Materials Cloud three-dimensional crystals database, as copied in the data set Massive Atomic Diversity"}, "values": {"electronic_permittivity": 3.44, "refractive_index": 1.86, "principal_refractive_indices": [1.725, 1.917, 1.917], "birefringence": 0.192, "reflectance_below_the_gap": 0.09, "electronic_polarisability_Å3_per_formula_unit": 22.4, "electronic_permittivity_tensor": [[3.68, 0, 0], [0, 3.68, 0], [0, 0, 2.98]], "born_charges_e": [{"site": "Rb", "mean": 1.43, "tensor": [[1.27, 0, 0], [0, 1.27, 0], [0, 0, 1.76]]}, {"site": "Pb", "mean": 3.25, "tensor": [[3.61, 0, 0], [0, 3.61, 0], [0, 0, 2.52]]}, {"site": "Cr", "mean": 3.25, "tensor": [[3.79, 0, 0], [0, 3.79, 0], [0, 0, 2.17]]}, {"site": "O1", "mean": -1.0, "tensor": [[-0.5, 0, 0], [0, -0.5, 0], [0, 0, -2.01]]}, {"site": "O2", "mean": -1.77, "tensor": [[-2.85, 1.25, 0.26], [1.25, -1.4, -0.15], [0.25, -0.15, -1.06]]}]}, "ground_state": {"method": "r²SCAN", "program": "dft", "energy_above_hull_meV_per_atom": 0, "magnetic_order": "none"}, "notes_on_the_results": {"notes": ["The structure's stability wasn't tested in HSE06. In r²SCAN a vibration at Γ is imaginary, at 39i cm⁻¹."]}, "run_times": {"this_property": ["HSE06 single point (13 atoms, 25 k-points): 9 s on 16 vCPUs (AMD EPYC).", "HSE06 DFPT permittivity and Born charges with their ground state (13 atoms, 25 k-points, further k-points of its own for the field's response): 48 s on 16 vCPUs (AMD EPYC).", "Together these used 15 vCPU-minutes."]}}